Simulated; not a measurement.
{"formula": "Y2ScN3", "space_group": "P-3m1", "property": "self-trapping of a carrier as a small polaron", "of": {"carrier": "hole"}, "method": {"name": "r²SCAN supercell at one k-point, searched from several distortions in PBEsol, with the carrier's self-interaction avoided by taking its energy from an orbital of the distorted, neutral cell and its forces from a run with a twentieth of it", "program": "VASP 6.6.1, with our DFT code for the permittivities", "known_error": "In 34 cases in oxides and halides, of which only three were free holes, it agreed with measurement on whether a carrier traps itself."}, "notes": ["A starting distortion around a single atom was calculated for N, and for no other element."], "caution": "The crystal's structure or ground state is in some doubt; see the notes after the results.", "structure": {"cell": {"a": 3.373, "c": 8.256}, "sites": [["Y", "2d", "1/3", "2/3", 0.3266], ["Sc", "1a", 0, 0, 0], ["N", "1b", 0, 0, 0.5], ["N", "2d", "1/3", "2/3", 0.8458]], "relaxed_in": "r²SCAN", "starting_structure": "a calculated one from the Open Quantum Materials Database"}, "values": {"trapping_energy_eV": 0.0}, "ground_state": {"method": "r²SCAN", "program": "our DFT code", "energy_above_hull_meV_per_atom": 51, "magnetic_order": "none"}, "notes_on_the_results": {"notes": ["The supercell has 54 atoms, and its images lie 10.1 Å apart. In that cell, at one mean-value k-point, away from Γ, VASP relaxed two starting distortions with PBEsol, in which none bound the hole, and then the likeliest of them with r²SCAN. In r²SCAN, at that k-point, the undistorted cell's highest filled orbital is 73% on N, 22% on Y and 5% on Sc, counting only what lies within spheres about the atoms.", "No self-trapped hole was found. From the likeliest starting structure it spread too far to count as localised in both functionals, even when the forces that it exerts on the atoms were artificially increased. So the trapping energy is given as 0. A large polaron, wider than the cell, isn't ruled out.", "The remaining notes are on the crystal's structure and ground state.", "In r²SCAN, a gap as narrow as this crystal's is often half the real one, or less."]}, "run_times": {"this_property": ["Our DFT code, r²SCAN single point (6 atoms, 144 k-points): 4 s on 4 vCPUs (Intel Xeon 6975P-C).", "Our DFT code, r²SCAN DFPT Γ-point phonons, permittivity and Born charges with their ground state (6 atoms, 243 k-points, 1,125-point k-mesh for the density and further k-points of its own for the field's response): 87 s on 4 vCPUs (AMD EPYC 9R45).", "pydefect, finite-size charge corrections, 3 runs: 2 to 3 s each on 4 vCPUs (AMD EPYC), summing to 7 s."]}}